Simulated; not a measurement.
{"material": "amorphous SiO₂/largely crystalline HfO₂ with an oxide layer of 50% La and 50% Zr, at 3.6×10¹⁴ cations/cm²", "family": "thinner and thicker dipole layers between amorphous silica and largely crystalline hafnia", "design": {"dopant": "La", "codopant": "Zr", "share": 50, "cations": 4}, "added_cations_1e14_per_cm2": {"La": 1.81, "Zr": 1.81}, "method": "Learned potentials made this structure. NEP89 quenched the two films, and PET-MAD relaxed them, and then, with every mass set to 25 u, melted the middle of the stack at 5000 K, held it at 3200 K for 4.5 ps, cooled it to 1400 K in 9 ps and then to 100 K, and relaxed it. r²SCAN at 500 eV (PAW, Γ point, dipole correction) then relaxed it for up to 12 steps, towards 0.12 eV/Å. Atoms tagged 0 stayed where the potentials put them, and those tagged 2 moved as one body. The undoped stacks' and crystalline oxides' values were calculated beforehand in the DFT code, with the same PAW files. A threshold shift is the vacuum step of a blank, which is the same stack with a layer of HfO₂, less this stack's. The blank's layer has as many cations as this one. What HSE06 adds to the blank is taken from a blank with eight. No cell was tested for whether bonds still join the silica to the hafnia.", "check_against_measurements": "At this dose the method failed its check. With La, Al and Y, mean shifts from the blank were 0.165 V off, where predicting no shift gives 0.166, though the three came out in the measured order. From the stack with no layer, which wasn't the check's zero, they were 0.05 V off. The measured values were interpolated or scaled from other doses, and the other elements and quantities are unchecked at this one. Measured with La alone, in other stacks: −55 mV for each 10¹⁴/cm² (Suarez-Segovia et al., IEEE Electron Device Letters), and −0.35 V from a cap of unknown dose (Sato et al., VLSI Symposium 2008). No measured shift was compared for Zr.", "limits": "There is no silicon channel, gate metal or fixed charge, and the layer was put at the interface by hand. The potentials have no explicit long-range electrostatics. PET-MAD's energies favour large dipoles more than r²SCAN's do, so it probably exaggerates differences between layers. The slab's free faces can set its gap. The melt's height is fixed by an assumed volume for each oxide, which the added thickness mostly repeats.", "note": "This is one small glass. Its step scatters from glass to glass by 0.6 to 1.2 V, depending on the layer, so only the mean of many is a prediction. A state's shares are as the DFT code divides it among the atoms, and another division would give other shares.", "zero_of_the_shifts": "The blank only adds HfO₂ to HfO₂, which should shift nothing, yet its vacuum step lies 0.21 ± 0.05 V from that of the stack with no layer, for an unknown cause. So the zero of these shifts is unsure by about that much, and those from the blank were mostly more negative than the measured ones.", "threshold_shift_of_all_cells_V": {"mean": -0.257, "standard_error": 0.071, "cells": 127, "mean_from_the_stack_with_no_layer": -0.046}, "r2SCAN": {"vacuum_step_hafnia_less_silica_eV": -1.099, "slab_gap_eV": 4.348, "highest_filled_state_shares": {"O": 0.95, "Si": 0.01, "Hf": 0.03, "La": 0.0, "Zr": 0.01}, "lowest_empty_state_shares": {"O": 0.39, "Si": 0.0, "Hf": 0.47, "La": 0.03, "Zr": 0.11}, "threshold_shift_V": 0.808, "largest_force_left_eV_per_angstrom": 0.274, "dopants": {"La": {"effective_coordination_number": 2.86, "oxygen_bond_angstrom": 2.244, "share_of_its_oxygens_on_Si": 0.43, "share_of_its_oxygens_on_Hf": 0.57}, "Zr": {"effective_coordination_number": 3.97, "oxygen_bond_angstrom": 2.009, "share_of_its_oxygens_on_Si": 0.56, "share_of_its_oxygens_on_Hf": 0.44}}, "Si_O_Si_bridges": 43, "oxygens_on_one_Si": 10, "O_O_bonds": 0}, "structure_from_the_learned_potentials": {"cell_angstrom": [10.5, 10.5, 28.0], "elements": "O O O O Si O O Si O Si O Si O O O O O Si Si O O Si Si Si O Si O O O Si O O O Si Si O O O Si O Si O O Si O Si O O Si O O O O O Si O O O O O O Si O Si Si O O O Si O O Si O O Hf O O O O O Hf O Hf Hf O O O Hf Hf O Hf Hf O O Hf Hf O O O O O O O O O Hf O O Hf Hf O O O O O O O Hf O O O Hf Hf Hf O Hf Hf O O O Hf O O O Hf O O O Hf O Hf O Hf O O O O La La Zr O Zr O O O", "tags": "11101010110011101010101001111111010100000111000000000001100111001111000111221212221211212222211111112212122121221211212111211122221221122111212211111111111", "positions_angstrom": [[0.944, 6.462, 9.528], [9.248, 9.991, 11.584], [9.656, 2.097, 12.149], [5.884, 2.443, 5.649], [0.37, 2.892, 11.34], [0.564, 1.267, 5.564], [7.333, 0.821, 12.444], [8.22, 1.629, 8.449], [8.098, 8.36, 9.853], [4.209, 5.119, 10.526], [4.979, 0.571, 7.414], [3.121, 4.092, 7.832], [5.795, 5.448, 14.101], [0.328, 8.981, 9.813], [6.566, 2.494, 14.204], [8.508, 2.124, 5.409], [5.621, 10.467, 14.217], [9.2, 8.319, 6.026], [1.429, 7.973, 9.14], [8.0, 7.351, 5.42], [5.614, 1.062, 9.9], [5.835, 0.018, 8.667], [4.578, 9.815, 15.345], [1.862, 1.843, 8.926], [3.276, 1.653, 5.78], [4.398, 7.739, 9.227], [8.362, 1.725, 10.049], [8.87, 5.941, 9.372], [9.829, 7.201, 11.434], [10.16, 5.929, 10.38], [8.903, 5.049, 14.411], [0.262, 6.98, 15.159], [7.012, 6.582, 7.697], [10.458, 5.42, 14.766], [3.934, 6.487, 6.319], [2.926, 8.229, 9.749], [9.583, 1.3, 7.646], [5.411, 6.386, 5.624], [4.66, 1.943, 6.599], [0.157, 7.94, 5.377], [6.974, 6.236, 6.096], [1.619, 2.767, 12.334], [3.166, 1.826, 9.933], [8.622, 1.036, 11.491], [1.915, 0.639, 7.834], [9.534, 1.0, 6.042], [1.792, 3.168, 7.964], [2.84, 7.321, 5.459], [8.152, 7.243, 8.657], [7.395, 0.229, 8.261], [2.162, 9.77, 5.573], [4.149, 7.168, 7.76], [7.429, 4.682, 5.777], [3.195, 5.057, 6.544], [1.643, 8.293, 5.956], [4.793, 1.662, 12.249], [3.242, 4.905, 9.223], [9.048, 9.944, 5.775], [7.467, 2.858, 7.691], [5.023, 6.532, 10.133], [5.023, 3.673, 10.587], [5.992, 1.274, 13.288], [4.41, 3.12, 7.688], [1.981, 0.748, 6.189], [4.61, 2.089, 10.659], [0.628, 2.021, 9.97], [5.409, 9.018, 9.101], [10.415, 4.44, 10.97], [7.337, 3.072, 6.083], [9.196, 7.953, 7.629], [1.437, 8.235, 7.553], [9.496, 8.643, 10.688], [7.462, 0.784, 18.921], [0.397, 8.774, 19.02], [2.184, 0.63, 22.195], [0.432, 7.029, 22.619], [7.375, 3.538, 19.046], [2.188, 9.877, 20.611], [5.782, 1.262, 17.042], [5.685, 9.884, 20.608], [9.183, 0.631, 22.193], [5.684, 7.357, 20.808], [9.254, 10.158, 18.493], [5.684, 0.634, 22.192], [6.04, 3.814, 16.735], [0.517, 0.789, 18.265], [5.684, 2.107, 20.802], [7.413, 2.25, 17.532], [7.435, 8.471, 21.091], [7.435, 4.588, 22.564], [5.684, 5.883, 22.196], [0.436, 3.216, 21.093], [3.936, 4.588, 22.568], [0.285, 3.514, 18.899], [7.477, 7.552, 17.139], [0.133, 2.448, 16.963], [3.952, 8.329, 15.013], [0.564, 5.986, 18.598], [1.143, 5.042, 13.68], [0.607, 1.659, 15.17], [0.434, 4.586, 22.564], [9.185, 7.352, 20.799], [4.12, 3.523, 18.718], [7.437, 7.031, 22.618], [7.421, 8.811, 18.726], [7.435, 3.221, 21.091], [2.184, 7.349, 20.805], [8.895, 1.002, 16.778], [3.933, 8.469, 21.095], [9.174, 4.971, 18.523], [7.435, 9.838, 22.566], [0.433, 9.836, 22.562], [7.406, 6.04, 18.782], [2.184, 2.099, 20.804], [3.758, 0.811, 18.453], [3.996, 8.772, 18.97], [3.932, 7.029, 22.623], [5.679, 5.012, 18.486], [9.186, 2.102, 20.804], [2.148, 2.946, 17.276], [3.912, 6.048, 18.744], [2.237, 4.736, 18.391], [3.934, 3.22, 21.093], [3.893, 7.551, 17.277], [5.301, 9.269, 16.792], [2.141, 10.11, 18.558], [2.184, 5.88, 22.197], [5.684, 4.635, 20.61], [3.934, 1.779, 22.619], [3.936, 9.838, 22.568], [4.023, 2.325, 16.77], [7.433, 1.781, 22.617], [9.182, 9.88, 20.608], [7.577, 8.465, 15.354], [5.584, 10.32, 18.529], [9.185, 4.629, 20.607], [0.434, 1.778, 22.622], [2.426, 6.166, 16.762], [0.539, 7.402, 17.137], [2.141, 8.762, 17.091], [9.184, 5.882, 22.191], [8.86, 3.6, 16.969], [0.435, 8.466, 21.09], [2.187, 4.628, 20.612], [3.517, 3.456, 15.046], [0.507, 4.257, 15.844], [5.692, 6.559, 16.942], [3.58, 5.998, 14.056], [9.012, 9.892, 14.903], [1.692, 3.118, 14.308], [9.12, 6.414, 17.061], [7.041, 4.332, 14.878], [9.6, 8.967, 16.897], [3.521, 5.418, 11.93], [3.604, 0.582, 15.708]]}, "structure_after_r2SCAN": {"cell_angstrom": [10.5, 10.5, 28.0], "elements": "O O O O Si O O Si O Si O Si O O O O O Si Si O O Si Si Si O Si O O O Si O O O Si Si O O O Si O Si O O Si O Si O O Si O O O O O Si O O O O O O Si O Si Si O O O Si O O Si O O Hf O O O O O Hf O Hf Hf O O O Hf Hf O Hf Hf O O Hf Hf O O O O O O O O O Hf O O Hf Hf O O O O O O O Hf O O O Hf Hf Hf O Hf Hf O O O Hf O O O Hf O O O Hf O Hf O Hf O O O O La La Zr O Zr O O O", "tags": "11101010110011101010101001111111010100000111000000000001100111001111000111221212221211212222211111112212122121221211212111211122221221122111212211111111111", "positions_angstrom": [[0.921, 6.507, 9.543], [9.168, 10.013, 11.561], [9.662, 2.13, 12.11], [5.884, 2.443, 5.649], [0.348, 2.948, 11.296], [0.564, 1.267, 5.564], [7.332, 0.906, 12.488], [8.22, 1.629, 8.449], [8.079, 8.388, 9.826], [4.182, 5.161, 10.481], [4.979, 0.571, 7.414], [3.121, 4.092, 7.832], [5.646, 5.669, 13.801], [0.325, 9.033, 9.803], [6.476, 2.711, 14.133], [8.508, 2.124, 5.409], [5.489, 10.659, 14.115], [9.2, 8.319, 6.026], [1.422, 8.004, 9.142], [8.0, 7.351, 5.42], [5.611, 1.091, 9.876], [5.835, 0.018, 8.667], [4.234, 10.145, 15.084], [1.862, 1.843, 8.926], [3.276, 1.653, 5.78], [4.389, 7.757, 9.22], [8.334, 1.754, 10.044], [8.849, 5.96, 9.378], [9.798, 7.261, 11.42], [10.134, 5.968, 10.384], [8.657, 5.391, 13.961], [-0.31, 7.462, 14.831], [7.012, 6.582, 7.697], [10.126, 5.854, 14.475], [3.934, 6.487, 6.319], [2.919, 8.255, 9.749], [9.583, 1.3, 7.646], [5.411, 6.386, 5.624], [4.66, 1.943, 6.599], [0.157, 7.94, 5.377], [6.974, 6.236, 6.096], [1.578, 3.003, 12.297], [3.165, 1.86, 9.914], [8.604, 1.097, 11.491], [1.915, 0.639, 7.834], [9.534, 1.0, 6.042], [1.792, 3.168, 7.964], [2.84, 7.321, 5.459], [8.152, 7.243, 8.657], [7.395, 0.229, 8.261], [2.162, 9.77, 5.573], [4.149, 7.168, 7.76], [7.429, 4.682, 5.777], [3.195, 5.057, 6.544], [1.643, 8.293, 5.956], [4.785, 1.799, 12.177], [3.217, 4.946, 9.184], [9.048, 9.944, 5.775], [7.467, 2.858, 7.691], [5.024, 6.56, 10.12], [5.031, 3.741, 10.506], [5.951, 1.462, 13.244], [4.41, 3.12, 7.688], [1.981, 0.748, 6.189], [4.616, 2.16, 10.593], [0.629, 2.024, 9.968], [5.406, 9.027, 9.101], [10.332, 4.46, 10.904], [7.337, 3.072, 6.083], [9.196, 7.953, 7.629], [1.437, 8.235, 7.553], [9.477, 8.686, 10.643], [6.981, 1.155, 18.627], [-0.128, 9.131, 18.648], [1.666, 1.016, 21.857], [-0.086, 7.415, 22.282], [6.929, 3.901, 18.705], [1.67, 10.263, 20.273], [5.331, 1.573, 16.757], [5.167, 10.27, 20.27], [8.665, 1.017, 21.855], [5.167, 7.743, 20.47], [8.732, 10.542, 18.14], [5.166, 1.02, 21.854], [5.536, 4.12, 16.476], [0.04, 1.157, 17.961], [5.166, 2.493, 20.464], [6.939, 2.583, 17.196], [6.918, 8.857, 20.753], [6.917, 4.974, 22.227], [5.166, 6.269, 21.858], [-0.082, 3.602, 20.755], [3.418, 4.974, 22.23], [-0.216, 3.886, 18.53], [6.942, 7.862, 16.885], [-0.374, 2.784, 16.636], [3.558, 8.693, 14.724], [0.034, 6.363, 18.328], [0.899, 5.49, 13.505], [0.212, 2.127, 14.888], [-0.083, 4.972, 22.227], [8.667, 7.738, 20.461], [3.596, 3.88, 18.411], [6.92, 7.417, 22.28], [6.862, 9.173, 18.466], [6.917, 3.607, 20.753], [1.667, 7.735, 20.467], [8.477, 1.399, 16.541], [3.415, 8.855, 20.757], [8.657, 5.309, 18.181], [6.917, 10.224, 22.228], [-0.085, 10.222, 22.224], [6.874, 6.401, 18.435], [1.667, 2.485, 20.466], [3.272, 1.169, 18.106], [3.474, 9.139, 18.644], [3.414, 7.415, 22.285], [5.139, 5.356, 18.147], [8.668, 2.488, 20.466], [1.691, 3.304, 16.858], [3.357, 6.393, 18.407], [1.682, 5.102, 18.012], [3.416, 3.606, 20.755], [3.363, 7.921, 16.985], [4.917, 9.563, 16.528], [1.662, 10.503, 18.225], [1.666, 6.266, 21.859], [5.166, 5.021, 20.272], [3.416, 2.165, 22.281], [3.418, 10.224, 22.23], [3.637, 2.704, 16.498], [6.916, 2.167, 22.279], [8.664, 10.266, 20.27], [7.021, 8.331, 14.937], [5.124, 10.668, 18.231], [8.668, 5.015, 20.269], [-0.084, 2.164, 22.285], [1.848, 6.603, 16.473], [0.01, 7.79, 16.904], [1.624, 9.163, 16.755], [8.666, 6.268, 21.853], [8.315, 3.997, 16.537], [-0.082, 8.852, 20.752], [1.669, 5.014, 20.274], [3.245, 3.931, 14.849], [0.061, 4.76, 15.668], [5.115, 6.872, 16.617], [3.496, 6.323, 13.859], [8.552, 9.525, 14.328], [1.399, 3.576, 14.211], [8.611, 6.722, 16.731], [6.918, 4.63, 14.648], [8.873, 9.231, 16.614], [3.4, 5.472, 11.819], [3.298, 0.954, 15.326]]}, "run_times": ["melt and quench of 2 cells with the learned potential PET-MAD, 64 runs (155 atoms): 3,767 to 5,596 s each on 4 vCPUs (AMD EPYC, Intel Xeon).", "r²SCAN relaxation, 128 runs (155 atoms): 109 to 782 s each on 16 vCPUs (AMD EPYC, Intel Xeon).", "HSE06 single point, 3 runs (155 atoms): 532 to 714 s each on 16 vCPUs (AMD EPYC, Intel Xeon)."]}